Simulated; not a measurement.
{"compound": "Zr(C16H20)(BH4)2", "formula": "C16H28B2Zr", "g_per_mol": 333.2, "ligands_with_charges_guessed_from_their_bond_lengths": {"C16H20": "CC(C)(c1ccc[cH-]1)C(C)(C)c1ccc[cH-]1, bound by 10 C", "BH4": "[BH4-], bound by 1 B and 2 H"}, "crystal": "The start is a measured structure (at 153 K, Schaper and Brintzinger, 2000, doi:10.1107/S0108270100002250; COD 2010741). As it's used here, it's in P-1 and is made of molecules, with 2 C16H28B2Zr in a primitive cell.", "method": "Plane-wave PAW DFT in VASP 6.6.1, at 520 eV, without spin–orbit coupling. rev-vdW-DF2 relaxed the crystal, with its cell and in its starting symmetry unless a mode at Γ proved clearly unstable, and the free molecule. r²SCAN-D4, r²SCAN+rVV10 and, in all but the dearest crystals, PBE0-D4 are single points on those structures. The compound is taken to stay this crystal and to evaporate whole: melting, other crystal forms, the loss of a ligand and decomposition weren't calculated, so a value doesn't show that it can be sublimed. Each molecule is in a cube that keeps it over 9 Å from its images, with a dipole correction. The crystal's k-mesh is 2×2×2 for its energies, in a primitive cell of 7.6×9.3×12.8 Å. PBE0's exact exchange is cut off at 7 Å in both phases. No larger or smaller molecule was tried in the vapour. Its vibrations weren't calculated, so it has no vapour pressure, and the crystal's stability is untested.", "known_errors": ["In a check against measurements, rev-vdW-DF2 met our marks for enthalpies and temperatures, but missed our mark for changes between like compounds. They're mostly halides, carbonyls, cyclopentadienyls and β-diketonates, with no amide or alkoxide. Some vibrations, single points and gases' shapes were redone after its first scores.", "On 69 measured crystals the enthalpy's mean error was 13% in rev-vdW-DF2, 13% in r²SCAN-D4, 19% in r²SCAN+rVV10 and 11% in PBE0-D4, with biases of +8%, +3%, +17% and +3%. Part of that is the measurements', as two of one compound differ by 13% on average, in the 39 that have several. In rev-vdW-DF2 the change between 92 like pairs was off by 14 kJ/mol (81% of its mean size), with the right sign in 40 of the 53 changes of 10 kJ/mol or more.", "On 29, the kelvins at which a measured pressure is reached were off by 8%, 12%, 8% and 12%, in that order of methods, and the pressures by a mean 1.0, 1.6, 1.0 and 1.7 powers of ten. For the 16 metal-organics, hypothetical packings included, log10 of the calculated pressure over the measured one averaged +1.2, +1.9, +0.1 and +2.4, and 9 M(acac)3's entropies of sublimation were 12 to 20% too high, which r²SCAN+rVV10's high enthalpies offset.", "Hypothetical packings were off by 24% in 25 enthalpies and 15% in 6 temperatures, in rev-vdW-DF2. The worst temperature, ZrBr4's, was off by -44%.", "A second DFT program, our DFT code, repeated 44 early crystals' static energies on the same structures. It differed by a mean 1.5% in r²SCAN+rVV10, but was always lower in rev-vdW-DF2: by 4 to 7% for compounds with carbon, and by up to 18% for halides.", "In small crystals, 680 eV (six tested) or finer grids (five) moved the static energies by 0.6% at most. Another 3 Å on the least vacuum and the mesh's least repeat (eleven) moved them by up to 0.3%, or 2% in SbI3. A larger cell for the vibrations moved six crystals' entropies by up to 1.6%, and their lowest optical modes by up to 7%, but in 39 whose first cell had forces of over 0.04 eV/Å it moved the entropy by up to 6%, and in 17 of those a low mode by 10 to 58%. ", "For a random 30 early molecules of over 35 atoms, a longer search of the gas's shapes, from another seed, gained at most 0.6 kJ/mol (0.3% of the static energy). "], "spin": {"net_unpaired_electrons": "0", "about": "No other spin of the crystal's own molecule was calculated."}, "sublimation": [{"change": "Zr(C16H20)(BH4)2, crystal → Zr(C16H20)(BH4)2, gas", "static_energy_kJ_per_mol": {"rev-vdW-DF2": 135.3, "r²SCAN-D4": 113.6, "r²SCAN+rVV10": 134.0, "PBE0-D4": 112.3, "range": "23.0 kJ/mol, 19% of their mean size"}, "enthalpy_at_298_K_kJ_per_mol_guessed_as_2RT_less": {"rev-vdW-DF2": 130.4, "r²SCAN-D4": 108.6, "r²SCAN+rVV10": 129.1, "PBE0-D4": 107.4, "range": "23.0 kJ/mol, 19% of their mean size"}}], "parts_of_the_first_static_energy_kJ_per_mol": {"parting_the_rigid_molecules_in_rev-vdW-DF2": 138.5, "their_relaxing_in_the_gas_in_rev-vdW-DF2": -3.2, "the_D4_term_of_r²SCAN-D4": 65.2, "the_D4_term_of_PBE0-D4": 103.9}, "in_rev-vdW-DF2": {"mean_bonds_Å": {"measured": {"Zr–C": 2.492, "Zr–B": 2.595}, "relaxed_crystal": {"Zr–C": 2.503, "Zr–B": 2.581}, "gas": {"Zr–C": 2.517, "Zr–B": 2.563}}, "crystal": {"density_g_per_cm3": 1.35, "short_contacts_between_molecules_Å": {"B···H": 2.74, "C···H": 2.75, "C···C": 3.34}, "space_group": "P-1", "hall_symbol": "-P 1", "cell_Å_and_degrees": [7.638, 9.283, 12.777, 77.982, 78.318, 69.187], "fractional_sites": "Zr 0.7374 0.9491 0.2510; C 0.7457 0.5876 0.0898; C 0.5182 0.5236 0.2436; C 0.7544 0.4838 0.4022; C 0.9907 0.3962 0.2453; C 0.6677 0.6074 0.2090; C 0.8301 0.5388 0.2850; C 0.3842 0.0092 0.2845; C 0.4313 0.0475 0.1722; C 0.0317 0.8309 0.3406; C 0.0905 0.8337 0.2286; C 0.4713 0.8456 0.3130; C 0.5459 0.9062 0.1307; C 0.9236 0.7271 0.3751; C 0.0183 0.7328 0.1931; C 0.5672 0.7797 0.2171; C 0.9187 0.6623 0.2845; B 0.6651 0.1016 0.4105; B 0.8048 0.1430 0.0841; H 0.6279 0.6387 0.0413; H 0.8534 0.6441 0.0545; H 0.8072 0.4633 0.0813; H 0.4371 0.5452 0.3236; H 0.5858 0.3969 0.2453; H 0.4170 0.5654 0.1847; H 0.6383 0.5754 0.4404; H 0.8695 0.4427 0.4522; H 0.7047 0.3852 0.4056; H 0.9364 0.3023 0.2420; H 0.0654 0.4257 0.1650; H 0.0954 0.3509 0.3024; H 0.3026 0.0895 0.3414; H 0.3916 0.1639 0.1257; H 0.0593 0.8976 0.3924; H 0.1711 0.9038 0.1765; H 0.4572 0.7836 0.3947; H 0.6068 0.8977 0.0468; H 0.8558 0.7027 0.4572; H 0.0436 0.7109 0.1101; H 0.5148 0.2072 0.4176; H 0.7615 0.0784 0.4810; H 0.9520 0.1696 0.0777; H 0.7124 0.2079 0.0105; H 0.6333 0.9771 0.4129; H 0.7650 0.1269 0.3228; H 0.8425 0.9987 0.0877; H 0.6991 0.1814 0.1693"}, "gas": {"Zr(C16H20)(BH4)2": {"search": "The learned potential OrbMol-v2 relaxed 24 shaken starts, with any groups turned, and no other isomer tried. DFT relaxed the shape that it has in the crystal's start, and the potential's lowest. They ended within 0.3 kJ/mol.", "ligand_atoms_at_bonding_distance": "Zr has 2 B and 10 C and 4 H", "dipole_D": 6.81, "structure_Å": "Zr 0.807 -0.780 0.558; C -0.566 1.546 -2.767; C -1.073 3.325 -1.136; C -2.727 1.639 0.490; C -3.133 0.742 -1.771; C -0.813 1.809 -1.269; C -2.038 0.948 -0.702; C 2.026 1.337 1.217; C 2.638 0.892 0.030; C -1.149 -2.332 0.999; C -0.721 -2.599 -0.315; C 0.677 1.676 0.913; C 1.672 0.976 -1.019; C -1.652 -0.995 1.033; C -0.936 -1.425 -1.092; C 0.456 1.486 -0.489; C -1.550 -0.429 -0.267; B 1.039 -1.241 3.068; B 2.575 -2.253 -0.570; H 0.305 2.128 -3.102; H -0.369 0.491 -2.999; H -1.426 1.872 -3.366; H -1.146 3.650 -0.090; H -2.000 3.613 -1.658; H -0.242 3.880 -1.599; H -2.048 1.847 1.328; H -3.535 0.996 0.870; H -3.185 2.588 0.179; H -3.504 1.709 -2.147; H -2.782 0.148 -2.625; H -3.985 0.208 -1.322; H 2.475 1.354 2.207; H 3.653 0.517 -0.075; H -1.083 -3.003 1.851; H -0.245 -3.511 -0.666; H -0.038 2.066 1.632; H 1.856 0.696 -2.052; H -2.051 -0.507 1.917; H -0.715 -1.338 -2.153; H 0.303 -1.810 3.843; H 2.051 -0.769 3.535; H 3.600 -1.965 -1.145; H 2.290 -3.430 -0.535; H 1.315 -2.060 2.157; H 0.356 -0.322 2.539; H 2.662 -1.786 0.592; H 1.651 -1.620 -1.151"}}}, "run_times": ["r²SCAN single point on a molecule, to choose its spin, in VASP (47 atoms): 72 s on 16 vCPUs (AMD EPYC).", "rev-vdW-DF2 relaxation of a crystal and its cell in VASP (94 atoms): 2,455 s on 16 vCPUs (AMD EPYC).", "single points on a crystal, up to r²SCAN+rVV10, in VASP (94 atoms): 439 s on 16 vCPUs (AMD EPYC).", "single points on a crystal, up to PBE0, in VASP (94 atoms): 2,781 s on 16 vCPUs (Intel Xeon).", "rev-vdW-DF2 single point on a molecule in its crystal's shape, in VASP (47 atoms): 143 s on 16 vCPUs (Intel Xeon).", "a search of a molecule's shapes, with the learned potential OrbMol-v2 (47 atoms): 206 s on 8 vCPUs (AMD EPYC).", "rev-vdW-DF2 relaxation of a molecule in VASP, 2 runs (47 atoms): 1,025 to 1,608 s each on 16 vCPUs (AMD EPYC).", "single points on a molecule, up to r²SCAN+rVV10, in VASP (47 atoms): 801 s on 16 vCPUs (Intel Xeon).", "single points on a molecule, up to PBE0, in VASP (47 atoms): 361 s on 16 vCPUs (AMD EPYC)."]}